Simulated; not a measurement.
{"formula": "HgMn(SeO4)2", "space_group": "C2/m", "property": "altermagnetism and spin splitting", "method": {"name": "r²SCAN+U (U = 1.7 eV on Mn)", "program": "dft", "known_error": "Its classing of a given order agreed with a second analysis for all 137 antiferromagnets in our tests, so it is as sure as the calculated order and structure."}, "notes": ["In the calculated order, spins are opposed in half of the Mn–Mn pairs at 5.11 Å and in all at 5.68 Å. The real crystal's pattern can be another.", "The values leave out spin–orbit coupling.", "The remaining notes are on the crystal's structure and ground state.", "In our tests on oxides of divalent Mn or Ni, the gap in r²SCAN with a U was mostly too narrow, by up to 1.8 eV.", "r²SCAN+U can choose the wrong magnetic order, or give one to a crystal that really has none."], "values": {"is_altermagnet": false, "largest_spin_moment_within_a_sphere_μB": 4.19}, "structure": {"cell": {"a": 8.493, "b": 5.676, "c": 7.247, "beta": 93.86}, "sites": [["Hg", "2a", 0, 0, 0], ["Mn", "2c", 0, 0, 0.5], ["Se", "4i", 0.3494, 0, 0.2673], ["O", "4i", 0.2379, 0, 0.4408], ["O", "4i", 0.2533, 0, 0.0601], ["O", "8j", 0.0369, 0.2623, 0.7229]], "relaxed_in": "r²SCAN+U (U = 1.7 eV on Mn)", "starting_structure": "a calculated one from the Alexandria database"}, "ground_state": {"method": "r²SCAN+U", "program": "dft", "energy_above_hull_meV_per_atom": 28, "magnetic_order": "antiferromagnetic"}, "notes_on_the_results": {"notes": ["It isn't an altermagnet, since a translation takes one spin's atoms to the other's, which makes the two spins' bands the same at every k-point. None of the orders that were searched is one."]}}